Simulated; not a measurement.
{"property": "how strain changes a hop's barrier", "host": "3C-SiC", "formula": "SiC", "defect": "an interstitial Co", "symbol": "Co_i", "method": "Plane-wave PAW DFT, in a supercell of 256 sites with one k-point away from Γ, Gaussian smearing of 0.01 eV and no symmetry, at 0 K and without vibrations, dispersion or spin–orbit coupling. The starts are the lowest form and the highest saddle of the lowest path for long-range travel that a search with elastic bands had found in r²SCAN, without strain and with an older build. r²SCAN relaxed the atoms to 0.005 eV/Å without strain, and to 0.01 at each strain of the series. The saddle, to twice those forces, came from a minimum-mode search that tested its curvature and order once but not its ends, and was mostly followed by relaxations across that mode and our own Newton steps along it. HSE06 and PBEsol each moved the atoms again, without strain. Each method has its own lattice and elastic constants, and its cutoff's middle is 570 eV in r²SCAN, 390 eV in HSE06 and 390 eV in PBEsol. Each relaxed cell was searched for lower electronic states, with an open shell's net spin held. A strained one starts from the unstrained structure and magnetic order, so another form may come lower under strain. Dipoles come from the stress less the perfect supercell's, averaged over the defect's own symmetry.", "known_error": "This kind missed its check against measurements. The main methods missed five measured migration volumes, all small, by 93% of their mean size on average. Only one was in a host with a gap, germanium, where r²SCAN has the right sign but over twice the size. No saddle's anisotropy was checked. A migration volume can depend on the supercell's size, mostly in oxides and Ge. In r²SCAN a larger supercell changed 13 of 77 migration volumes by over 10% and 0.5 Å³, with a median of 19% among those. Ten of them were among the 32 in oxides, and two among the five in Ge.", "definitions": "Strain and stress are positive in tension. The conventional cell's a lies along x and its b in the plane of x and y, and tensors are listed as xx, yy, zz, yz, xz and xy. The elastic dipole is minus the formation energy's slope in the strain, with the atoms' chemical potentials fixed. The relaxation volume is that energy's slope in the pressure, where 1 Å³ is 6.24 meV/GPa. It's the crystal's change of volume at a fixed number of sites. An atom's listed neighbours are only its nearest, and may leave out bonds that are over about a tenth longer. The barrier is the saddle's energy over the lowest form's, which needn't lie beside it, and leaves out the defect's formation. The migration dipole is the saddle's less the mean over the lowest form's orientations, and a positive migration volume means that pressure raises the barrier. Under biaxial strain the crystal is a film on the named plane with a free face, and under uniaxial stress a bar along the named direction with free sides, both by linear elasticity. Slopes are for the printed orientation under each equivalent plane or direction. The series takes at each sign the one that lowers the energy most, as if the defect could turn, and does so for the form and the saddle separately, so it gives the easiest copy of this hop, which needn't be enough for long-range travel. The barrier's slopes hold only while a strain splits the lowest form's orientations by less than kT.", "notes": ["This charge needn't be the stable one at a given Fermi level."], "host_crystal": {"space_group": "F-43m", "a_b_c_Å": {"r²SCAN": [4.357, 4.357, 4.357], "HSE06": [4.349, 4.349, 4.349], "PBEsol": [4.356, 4.356, 4.356]}, "volume_per_atom_Å3": {"r²SCAN": 10.34, "HSE06": 10.28, "PBEsol": 10.33}, "bulk_modulus_GPa": {"r²SCAN": 226, "HSE06": 232, "PBEsol": 221}, "elastic_constants_in_r²SCAN_GPa": {"C11": 413, "C12": 133, "C44": 260}, "band_gap_eV": {"r²SCAN": 1.72, "HSE06": 2.22, "PBEsol": 1.24}, "gap_under_pressure_meV_per_GPa": {"r²SCAN": -2.8, "HSE06": -2.6, "PBEsol": -4.0}}, "lowest_form": {"charge": 0, "net_spin_μB": 1, "structure_in_r²SCAN": {"point_group_within_0.04_Å": "m", "in_words": "One Co lies between the sites, with 4 C at 1.93 to 2.02 Å and 6 Si at 2.19 to 2.34 Å. The largest moments, in μB, are 0.73 on Co and 0.10 on C.", "nearest_atoms_Å": ["Co 0.00 0.00 0.00", "C -1.01 -1.16 -1.16", "C -1.07 1.18 1.18", "C 1.24 1.13 -1.13", "C 1.24 -1.13 1.13", "Si -2.19 0.06 0.06", "Si 0.07 0.02 2.26", "Si 0.07 2.26 0.02", "Si 0.08 0.03 -2.26", "Si 0.08 -2.26 0.03", "Si 2.34 0.02 0.02"]}, "Bader_charges_and_volumes_in_r²SCAN": "Co -0.05 e and 9.7 Å³; the perfect host's C -2.89 e and 16.5 Å³; the perfect host's Si +2.89 e and 4.2 Å³", "elastic_dipole_eV": {"r²SCAN": [12.2, 12.2, 12.2, 0.4, -0.7, -0.7], "HSE06": [12.4, 12.4, 12.4, 0.4, -0.8, -0.8], "PBEsol": [11.2, 11.2, 11.2, -0.1, -0.3, -0.3]}, "relaxation_volume_Å3": {"r²SCAN": 8.6, "HSE06": 8.5, "PBEsol": 8.1}}, "saddle": {"charge": 0, "net_spin_μB": 1, "structure_in_r²SCAN": {"point_group_within_0.04_Å": "m", "in_words": "One Co lies between the sites, with 3 C at 1.97 to 2.01 Å, 3 Si at 1.99 to 2.04 Å and 1 Si at 2.51 Å. The largest moments, in μB, are 0.87 on Co.", "nearest_atoms_Å": ["Co 0.00 0.00 0.00", "C -1.88 0.37 0.46", "C 0.46 0.37 -1.88", "Si -0.80 1.64 -0.80", "C 0.45 -1.90 0.45", "Si -0.74 -0.80 1.72", "Si 1.72 -0.80 -0.74", "Si 1.49 1.36 1.49"]}, "Bader_charges_and_volumes_in_r²SCAN": "Co -0.41 e and 10.3 Å³", "elastic_dipole_eV": {"r²SCAN": [20.5, 15.1, 20.5, -5.7, -3.9, -5.7], "HSE06": [20.4, 15.3, 20.4, -5.5, -3.7, -5.5], "PBEsol": [19.1, 13.6, 19.1, -5.6, -3.5, -5.6]}, "relaxation_volume_Å3": {"r²SCAN": 13.3, "HSE06": 12.9, "PBEsol": 12.5}}, "hop": {"largest_moves_between_its_ends": "Co by (-1.1, -1.1, -1.0) Å", "barrier_eV": {"r²SCAN": 2.54, "HSE06": 2.38, "PBEsol": 2.7}, "migration_dipole_eV": {"r²SCAN": [8.3, 2.9, 8.3, -5.7, -3.9, -5.7], "HSE06": [8.0, 3.0, 8.0, -5.5, -3.7, -5.5], "PBEsol": [7.9, 2.3, 7.9, -5.6, -3.5, -5.6]}, "migration_volume_Å3": {"r²SCAN": 4.6, "HSE06": 4.3, "PBEsol": 4.4}, "slopes_of_the_barrier": {"meV_per_%_of_biaxial_strain": {"(0 0 1), (1 0 0)": {"r²SCAN": -59, "HSE06": -56, "PBEsol": -47}, "(0 1 0)": {"r²SCAN": -147, "HSE06": -140, "PBEsol": -141}}, "meV_per_%_of_strain_under_uniaxial_stress": {"[1 1 0], [0 1 1]": {"r²SCAN": 22, "HSE06": 22, "PBEsol": 28}, "[1 -1 0], [0 1 -1]": {"r²SCAN": -84, "HSE06": -81, "PBEsol": -77}, "[1 0 -1]": {"r²SCAN": -115, "HSE06": -108, "PBEsol": -107}, "[1 0 1]": {"r²SCAN": -42, "HSE06": -39, "PBEsol": -42}}}, "classical_rates_with_an_assumed_prefactor_of_1e13_per_s": {"at_400_°C": {"log10_of_hops_per_s": {"r²SCAN": -6.1, "HSE06": -4.8, "PBEsol": -7.2}, "factor_at_1_GPa_of_pressure": {"r²SCAN": 0.61, "HSE06": 0.63, "PBEsol": 0.63}, "range_of_the_methods_in_decades": 2.4}, "at_1000_°C": {"log10_of_hops_per_s": {"r²SCAN": 2.9, "HSE06": 3.6, "PBEsol": 2.3}, "factor_at_1_GPa_of_pressure": {"r²SCAN": 0.77, "HSE06": 0.78, "PBEsol": 0.78}, "range_of_the_methods_in_decades": 1.2}}}, "agreement_of_the_methods": "Each of the defect's volumes and slopes has 3 methods. Of the 9 that aren't close to zero, they agree on every sign, and their range is a median 7% of the largest size.", "series_in_r²SCAN": {"hydrostatic_pressure": {"volume_change_%": [-1.5, 0.0, 1.5], "pressure_GPa": [3.51, 0.0, -3.29], "lowest_form": {"change_in_formation_energy_meV": [188, 0, -179], "mean_distance_from_Co_to_its_4_nearest_C_Å": [1.978, 1.987, 1.997]}, "saddle": {"change_in_formation_energy_meV": [286, 0, -276], "mean_distance_from_Co_to_its_3_nearest_C_Å": [1.973, 1.983, 1.994]}, "barrier_eV": [2.643, 2.545, 2.448]}, "biaxial_strain_on_(0 0 1)_unless_another_is_named": {"strain_%": [-2.0, -1.0, 0.0, 1.0, 2.0], "stress_GPa": [-9.86, -4.76, 0.0, 4.44, 8.6], "volume_change_per_unit_strain": 1.35, "lowest_form": {"change_in_formation_energy_meV": [339, 168, 0, -162, -319], "mean_distance_from_Co_to_its_4_nearest_C_Å": [1.97, 1.978, 1.987, 1.996, 2.004]}, "saddle": {"plane": ["(0 0 1)", "(0 0 1)", null, "(0 1 0)", "(0 1 0)"], "change_in_formation_energy_meV": [448, 224, 0, -310, -615], "mean_distance_from_Co_to_its_3_nearest_C_Å": [1.962, 1.973, 1.983, 1.992, 2.002]}, "barrier_eV": [2.654, 2.601, 2.545, 2.397, 2.249]}, "uniaxial_stress_along_[1 1 0]_unless_another_is_named": {"strain_%": [-1.0, 0.0, 1.0], "stress_GPa": [-5.02, 0.0, 4.75], "volume_change_per_unit_strain": 0.72, "lowest_form": {"direction": ["[1 1 0]", null, "[1 -1 0]"], "change_in_formation_energy_meV": [80, 0, -98], "mean_distance_from_Co_to_its_4_nearest_C_Å": [1.983, 1.987, 1.992]}, "saddle": {"direction": ["[1 1 0]", null, "[1 0 -1]"], "change_in_formation_energy_meV": [57, 0, -202], "mean_distance_from_Co_to_its_3_nearest_C_Å": [1.98, 1.983, 1.991]}, "barrier_eV": [2.522, 2.545, 2.441]}}, "run_times": ["r²SCAN relaxation and search for lower states of the perfect supercell, in the DFT code (256 atoms): 160 s on 8 vCPUs (AMD EPYC).", "r²SCAN relaxation and search for lower states, in the DFT code (257 atoms): 618 s on 8 vCPUs (AMD EPYC).", "r²SCAN relaxations and searches for lower states under strain of the perfect supercell, in the DFT code, 6 runs (256 atoms): 246 to 801 s each on 8 vCPUs (AMD EPYC).", "r²SCAN relaxations and searches for lower states under strain, in the DFT code (257 atoms): 5,010 s on 8 vCPUs (AMD EPYC).", "r²SCAN saddle search and search for lower states, in the DFT code (257 atoms): 4,304 s on 8 vCPUs (AMD EPYC).", "r²SCAN saddle searches and searches for lower states under strain, in the DFT code (257 atoms): 9,859 s on 8 vCPUs (Intel Xeon).", "HSE06 relaxation and search for lower states of the perfect supercell, in the DFT code (256 atoms): 32 s on one H200.", "HSE06 relaxation and search for lower states, in the DFT code (257 atoms): 59 s on one H200.", "HSE06 saddle search and search for lower states, in the DFT code (257 atoms): 246 s on one H200.", "PBEsol relaxation and search for lower states of the perfect supercell, in the DFT code (256 atoms): 73 s on 8 vCPUs (AMD EPYC).", "PBEsol relaxation and search for lower states, in the DFT code (257 atoms): 294 s on 8 vCPUs (Intel Xeon).", "PBEsol saddle search and search for lower states, in the DFT code (257 atoms): 697 s on 8 vCPUs (Intel Xeon)."]}